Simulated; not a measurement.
{"formula": "TiO2", "space_group": "I4_1/amd", "property": "a dopant's or impurity's charge states, levels and formation energy", "of": {"defect": "F on O's site"}, "series": ["Guests on O's site in TiO2 (I4_1/amd)", "F on O's site in different crystals"], "results": {"r²SCAN": {"method": {"name": "r²SCAN supercell at one k-point, searched from several starting structures in PBEsol, corrected for its size, and set against HSE06's band edges, with the energies of the states that are stable or nearly so from a larger supercell of 144 atoms", "program": "VASP 6.6.1 for the supercells and the alignment of the band edges, and our DFT code for the host's permittivities, gap in HSE06 and competing phases, with our own scripts for the search, the relaxations and the size correction", "known_error": "As it's run here, 16 levels of single donors were 0.12 eV from measured ones on average, or 39% of their mean depth. It gave no value for 4 more, which may be the harder ones. The tests of the method as it's run here weren't blind: the calculation, and our rules for which values count, were refined after results on those cases had been seen, though nothing was fitted to them. With earlier builds and no larger supercell, a blind test missed our pass mark on 20 donors, whose depths were 0.15 eV from measured ones on average (75% of the mean depth). Formation energies were checked only for 8 interstitial 3d metals in Si, and were 0.43 eV (16%) from measured ones on average, and mostly too low.", "formation_energies": "They are VASP's, all lowered by 0.12 eV, which is our DFT code's difference from it on single points at a charge of +1, each with its own elements. That is because VASP's PAW files here are lighter."}, "values": {"host_band_gap_in_HSE06_eV": 3.63, "stable_charges": [1, 0], "further_charges_may_be_stable": true, "transition_levels": [{"charges": "+1/0", "rests_on": "a hydrogen-like model with r²SCAN's band mass", "above_valence_band_eV": 3.63, "below_conduction_band_eV": 0.0, "kind": "shallow donor"}], "formation_energy_with_fermi_level_at_valence_band_top_eV": {"+1": -3.54, "0": 0.09}, "formation_energy_with_fermi_level_in_mid_gap_eV": -1.72, "growth_for_these_energies": {"favours_the_defect": "most", "chemical_potentials_from_elements_at_0_K_eV": {"F": -4.34, "O": -3.99}, "in_equilibrium_with": ["solid Ti₃O₅F (structure by analogy)"]}}, "bader_charges": {"method": "Bader's partition of r²SCAN's density in our DFT code, on VASP's structures and spins, in units of e. They are usually much smaller than formal charges.", "by_the_cell's_charge": {"+1": {"guest": -0.78, "atom_that_it_replaces": -1.19, "nearest_neighbours": [{"element": "Ti", "count": 3, "mean_charge": 2.37, "in_the_perfect_crystal": 2.37}, {"element": "O", "count": 2, "mean_charge": -1.19, "in_the_perfect_crystal": -1.19}]}}}, "second_code": {"method": "Our DFT code repeated the stable states in r²SCAN as single points on VASP's structures and spins, with its own PAW files and its own energies of the elements. It then searched each for a lower electronic state, with the spin free and the atoms held. The structures, the band edges, any change in a larger supercell and any hydrogen-like estimate are taken from the first calculation, so those aren't checked.", "formation_energy_from_the_elements_in_mid_gap": {"VASP_eV": -1.95, "dft_eV": -2.07, "difference_as_percent": -6.1}, "search_by_charge": {"+1": "It found no state more than 0.05 eV lower."}}}, "HSE06": {"method": {"name": "HSE06 supercell at one k-point, with the atoms relaxed from where r²SCAN left them after a search in PBEsol, and corrected for its size, with r²SCAN's changes of energy in a larger supercell of 144 atoms", "program": "Our DFT code, after the semilocal runs in VASP 6.6.1, with our own scripts for the search, the relaxations and the size correction", "known_error": "As it's run here, 19 levels of single donors were 0.10 eV from measured ones on average, or 32% of their mean depth. It gave no value for 1 more, which may be the harder ones. The tests of the method as it's run here weren't blind: the calculation, and our rules for which values count, were refined after results on those cases had been seen, though nothing was fitted to them. With an earlier build of VASP, no larger supercell and the atoms held, a blind test missed our pass mark on 20 donors, whose depths were 0.13 eV from measured ones on average (59% of the mean depth)."}, "values": {"host_band_gap_eV": 3.67, "stable_charges": [1, 0], "further_charges_may_be_stable": true, "transition_levels": [{"charges": "+1/0", "rests_on": "a hydrogen-like model with r²SCAN's band mass", "above_valence_band_eV": 3.67, "below_conduction_band_eV": 0.0, "kind": "shallow donor"}]}}, "DD-RSH-CAM": {"method": {"name": "DD-RSH-CAM supercell at one k-point, with the atoms relaxed from where r²SCAN left them after a search in PBEsol, and corrected for its size, with r²SCAN's changes of energy in a larger supercell of 144 atoms", "program": "Our DFT code, after the semilocal runs in VASP 6.6.1, with our own scripts for the search, the relaxations and the size correction", "known_error": "As it's run here, 20 levels of single donors were 0.15 eV from measured ones on average, or 50% of their mean depth, and mostly too deep. The tests of the method as it's run here weren't blind: the calculation, and our rules for which values count, were refined after results on those cases had been seen, though nothing was fitted to them. With an earlier build of VASP, no larger supercell and the atoms held, a blind test missed our pass mark on 17 donors, whose depths were 0.19 eV from measured ones on average (79% of the mean depth)."}, "values": {"host_band_gap_eV": 4.66, "stable_charges": [1, 0], "further_charges_may_be_stable": true, "transition_levels": [{"charges": "+1/0", "rests_on": "a hydrogen-like model with r²SCAN's band mass", "above_valence_band_eV": 4.66, "below_conduction_band_eV": 0.0, "kind": "shallow donor"}]}}}, "agreement": "The functionals r²SCAN, HSE06 and DD-RSH-CAM agree that this defect can turn positive (a donor level), and that it is stable at a charge of +1 and 0. A level counts here however deep it is, and needn't dope the crystal. Further charges may be stable in each. The one level that can be compared is (+1/0): r²SCAN, HSE06 and DD-RSH-CAM make it shallow by the same hydrogen-like model, and differ by under 1% of the gap. These results aren't independent: the hybrids start from r²SCAN's structures and spins, or from each other's, and try no other charge, and r²SCAN takes HSE06's band edges.", "formation_energy_from_the_elements_in_mid_gap": {"about": "The guest comes from its element at 0 K, and any atom that it replaces returns to its own, so no compound limits their chemical potentials. The Fermi level is in the middle of HSE06's gap, and each method has its own lowest charge there. The elements have r²SCAN's structures and magnetic orders in each method, but for weak moments and moves worth under 0.05 eV, and any change that r²SCAN found in a larger supercell is added in each. Unless it's noted otherwise, the r²SCAN and rev-vdW-DF2 values are VASP's, shifted by our DFT code's difference from it on single points in r²SCAN. The HSE06 value comes from the same code and supercells as its levels, with no dispersion forces. The rev-vdW-DF2 value comes from single points in VASP on r²SCAN's structures and spins, at each charge within 0.5 eV of the lowest in r²SCAN. HSE06's and rev-vdW-DF2's formation energies haven't been checked against measurements.", "r²SCAN": {"program": "VASP, shifted towards our DFT code", "charge": 1, "energy_eV": -2.07}, "HSE06": {"program": "our DFT code", "charge": 1, "energy_eV": -2.21, "by_charge_with_fermi_level_at_valence_band_top_eV": {"+1": -4.05}}, "rev-vdW-DF2": {"program": "VASP, shifted towards our DFT code", "charge": 1, "energy_eV": -1.85}, "agreement": {"on_the_sign": "they agree", "spread_eV": 0.36, "spread_as_percent_of_the_mean_size": 18}}, "explaining_quantities": {"about": "These are for the first supercell, and the charges that came out stable, except those whose energy is only an estimate. Each functional relaxes from the last one's structure, and stops once it's predicted to gain under 8 meV more (16 in r²SCAN, after its first step), so distances may be a few hundredths of an Å off its own minimum, or still the last one's. One k-point can split bonds that should be equal, by as much as 6% for a soft centre in a narrow gap, and so a splitting of that size doesn't show a real distortion. A guest's move off its site may be false too. Orbitals are Kohn–Sham ones at the supercell's one k-point, which misses the band edges, and count from that functional's own valence-band top with no correction for the cell's charge, so they aren't transition levels. The nearest atoms needn't all be bonded.", "host_band_edges_on_r²SCAN's_structure_with_the_mean_potentials_aligned": {"r²SCAN": {"valence_band_top_eV": 0.0, "conduction_band_bottom_eV": 2.51}, "HSE06": {"valence_band_top_eV": -0.63, "conduction_band_bottom_eV": 3.0}}, "host_static_permittivity_in_r²SCAN_principal_values": [27.2, 58.1, 58.1], "r²SCAN": {"moments_and_shares": "within VASP's atomic spheres", "nearest_atoms_of_the_replaced_atom_Å": {"Ti": [1.93, 1.93, 1.99]}, "by_charge": {"+1": {"no_atom_moved_in_this_functional": true, "nearest_atoms_Å": {"Ti": [2.06, 2.07, 2.19], "O": [2.45, 2.46]}, "guest_off_its_site_Å": 0.09, "largest_move_of_a_host_atom_Å": 0.15, "the_cell's_moment_μB": 0, "highest_filled_orbital": {"eV": -0.12, "percent_on_the_guest": 0}, "lowest_empty_orbital": {"eV": 2.95, "percent_on_the_guest": 0}}}}, "HSE06": {"moments_and_shares": "Hirshfeld's and Voronoi's, in our DFT code", "nearest_atoms_of_the_replaced_atom_Å": {"Ti": [1.94, 1.93, 1.98]}, "by_charge": {"+1": {"nearest_atoms_Å": {"Ti": [2.07, 2.08, 2.19], "O": [2.45, 2.45]}, "guest_off_its_site_Å": 0.1, "largest_move_of_a_host_atom_Å": 0.16, "the_cell's_moment_μB": 0, "highest_filled_orbital": {"eV": -0.12, "percent_on_the_guest": 0}, "lowest_empty_orbital": {"eV": 4.15, "percent_on_the_guest": 0}}}}, "DD-RSH-CAM": {"moments_and_shares": "Hirshfeld's and Voronoi's, in our DFT code", "nearest_atoms_of_the_replaced_atom_Å": {"Ti": [1.94, 1.94, 1.96]}, "by_charge": {"+1": {"nearest_atoms_Å": {"Ti": [2.07, 2.08, 2.17], "O": [2.43, 2.43]}, "guest_off_its_site_Å": 0.1, "largest_move_of_a_host_atom_Å": 0.16, "the_cell's_moment_μB": 0, "highest_filled_orbital": {"eV": -0.11, "percent_on_the_guest": 0}, "lowest_empty_orbital": {"eV": 5.13, "percent_on_the_guest": 0}}}}}, "structure": {"host": {"relaxed_in": "r²SCAN", "relaxed_by": "our DFT code", "origin_choice": 2, "cell": {"a": 3.778, "c": 9.58}, "sites": [["Ti", "4a", 0, 0.75, 0.125], ["O", "8e", 0, 0.25, 0.0823]], "starting_structure": "a measured one from the Crystallography Open Database"}, "defect_in_r²SCAN": {"supercell_vectors_Å": [[0.0, 0.0, 9.58], [-7.555, 7.555, 0.0], [-9.444, -1.889, 4.79]], "the_16_nearest_atoms_from_the_guest_by_charge_Å": {"+1": [["Ti", 0.0, -2.04, 0.34], ["Ti", -0.02, 2.04, 0.34], ["Ti", -0.01, 0.0, -2.19], ["O", -0.02, 1.85, -1.61], ["O", -0.01, -1.85, -1.61], ["O", 1.87, 1.86, 0.72], ["O", -1.88, -1.86, 0.72], ["O", 1.88, -1.88, 0.72], ["O", -1.89, 1.88, 0.72], ["O", -0.01, 1.91, 2.31], ["O", 0.0, -1.92, 2.31], ["O", 1.9, 0.0, -2.49], ["O", -1.9, 0.0, -2.48], ["O", 1.88, -0.01, 3.12], ["O", -1.89, 0.0, 3.12], ["O", 3.77, 0.0, -0.09]]}}}, "notes": {"on all the methods": ["Charges from +1 to −1 were calculated, in a supercell of 72 atoms whose images lie 9.6 Å apart. There, at one mean-value k-point, away from Γ, VASP relaxed 14 defect structures with PBEsol, and then, with r²SCAN, the best at each charge that the defect held. A relaxation stops, often at its first step in the second functional, once it is predicted to gain under 4 meV more in the first or 8 meV in the second (16 after its first step), and that gain is counted. One that runs out of steps may have up to 50 meV left. The size correction (after Kumagai and Oba) uses a static permittivity of 27 to 58 by axis. Of the structures in PBEsol, 4 began from random distortions, at a charge of +1. Where PBEsol left other forms near the best there, the lowest few were relaxed in r²SCAN too. That stage found no clearly lower state that is counted.", "At a charge of −1 the extra electrons spread widely from each of the search's usual starting structures that settled in PBEsol, whose conduction band lies too low. So four distorted starting structures were relaxed again at a k-point where that band lies 0.21 eV higher. None gave a settled structure with those electrons localised in the gap. A DX centre isn't ruled out.", "Only the nearest neighbours are listed, so longer bonds may be left out.", "Every value leaves out spin–orbit coupling, which in r²SCAN hardly changes the host's gap.", "The host was relaxed with its symmetry kept. On a coarser k-mesh that both codes took, VASP's gap with the supercell's PAW files differs from our DFT code's in HSE06 by −0.082 eV (−2.3%), and in DD-RSH-CAM by −0.095 eV (−2.1%). The conduction-band bottom is set by our DFT code's gap, so depths below it from VASP's cells would change by as much against VASP's own.", "DD-RSH-CAM's share of exact exchange comes from the electronic permittivity in r²SCAN, and wasn't made self-consistent. Fitted to the screening in the random-phase approximation on r²SCAN's bands, its inverse range is 1.39 Å⁻¹.", "The search can still miss a lower structure. In 91 settled defects of a random sample, twelve further random starting structures at each charge that they held lowered the least energy at some Fermi level by over 0.1 eV in 11, in r²SCAN's first supercell. The median of those falls was 0.4 eV (17% of the gap), and the largest 1.9 eV. Counting unstable charges too, 27 of 424 states fell by over 0.1 eV. This record's values include no such further random structures.", "To scale any error here, 0.1 eV is 2.8% of this crystal's gap in HSE06. The tests and other runs of ours that the methods' notes cite mostly used earlier builds of the programs."], "on r²SCAN": ["Aligned by the mean electrostatic potential, HSE06's valence-band top lies 0.63 eV below r²SCAN's, and its conduction-band bottom 0.49 eV above r²SCAN's, whose gap is 2.51 eV with the supercell's settings. Unless it is said below, a deep level stays put while those edges move, so its depth changes by that edge's shift.", "With r²SCAN, VASP also relaxed the states that are stable or nearly so in a larger supercell, of 144 atoms whose images lie 12.2 Å apart, and corrected them likewise. That changed their energies by +0.04 eV at +1. The results include those changes, while the structures are the first cell's. Any other charge takes the change of the nearest one that was repeated. Counting from the valence-band top, the first cell alone gave (+1/0) shallow, under 0.01 eV from the conduction-band bottom by a hydrogen-like model.", "The level (+1/0) is shallow: no deeper state of its electron was found by a search that began in PBEsol, and a hydrogen-like model with a calculated band mass of 0.63 free-electron masses binds it by under 0.01 eV.", "At a charge of +1, it has 3 Ti at 2.06 to 2.19 Å and 2 O at 2.46 Å, where O had 3 Ti at 1.93 to 1.99 Å and 2 O at 2.46 Å.", "F₂ and O₂ are taken as no richer than at 1000 K and 1 bar, and all else is at 0 K. With the Fermi level less than 3.54 eV above the valence-band top its energy is below zero, so it would form until it had pushed the Fermi level back.", "In such a compound of Ti, HSE06's gap may be too wide as well as too narrow, and the levels' depths err with it. The edges' error also passes into the formation energies of charged states, and of those with a shallow or localised carrier.", "The chemical potentials rest on energies at 0 K in r²SCAN, by our DFT code, of the elements, the host and any competing phases, each relaxed within its symmetry and searched for lower magnetic states in small cells. Those phases were picked from lists of known and predicted crystals by earlier calculations and learned potentials' estimates, so one may have been missed. Unmeasured cells that seem to be only the host with a little of the guest weren't counted.", "The formation energy depends only on the difference between the two chemical potentials, and other pairs may give the same.", "The potentials depend on a compound of which our lists have no measured structure. If it isn't really so stable, the defect would usually cost less."], "on HSE06": ["Our DFT code then relaxed the perfect cell and two of the defect's structures in HSE06, on the same lattice. The perfect cell's atoms moved by up to 0.01 Å, which gained 0.06 eV, and the defect's structures were given the same moves beforehand. The valence-band top and the gap of 3.67 eV are HSE06's by our DFT code for the crystal's own cell, whose atoms were relaxed likewise, but on a k-mesh and with its symmetry kept. That widened the gap by 0.04 eV.", "At each structure's end our DFT code searched for a lower electronic state, with the net spin free. The atoms were held in that search, so it can miss a state that is lower only once they have moved. For the states that count it found none more than 0.03 eV lower.", "With r²SCAN, VASP also relaxed the states that are stable or nearly so in a larger supercell, of 144 atoms whose images lie 12.2 Å apart, and corrected them likewise. That changed their energies by +0.04 eV at +1. HSE06 wasn't run in that cell, and its energies at those charges are given the same changes. Any other charge takes the change of the nearest one that was repeated.", "As the Fermi level rises through the gap, the defect's charge goes from +1 to 0. (+1/0) is shallow: no deeper state of its electron was found, and a hydrogen-like model with a calculated band mass of 0.63 free-electron masses binds it by under 0.01 eV. No negative state was found to be stable in the gap.", "Counting from the valence-band top, the study from r²SCAN's energies, in HSE06's gap of 3.63 eV on r²SCAN's structure, has (+1/0) shallow, under 0.01 eV from the conduction-band bottom by a hydrogen-like model.", "At a charge of +1, it has 3 Ti at 2.07 to 2.19 Å and 2 O at 2.45 Å, where O had 3 Ti at 1.94 to 1.97 Å and 2 O at 2.45 Å.", "In HSE06 some of the charge is in a band at a charge of 0, so that state is left out.", "The defect's own relaxation in HSE06 gained 0.01 eV at +1.", "These further numbers aren't settled. A state at a charge of 0 isn't counted, since some of the charge is in a band. If it is counted, then by HSE06's own states, at +1 and 0, (+1/0) lies 0.27 eV inside the conduction band. The energy of so spread an electron depends on the cell. At its one k-point, the perfect crystal's lowest empty level lies 0.46 eV above the conduction-band bottom, and the electron gains up to 0.16 eV by exchange with itself.", "A shallow level's depth isn't the hybrid's own, since the model takes the mass and permittivity that the study in r²SCAN used. In such a compound of Ti, HSE06's gap may be too wide as well as too narrow, and the levels' depths err with it."], "on DD-RSH-CAM": ["Our DFT code then relaxed the perfect cell and two of the defect's structures in DD-RSH-CAM, on the same lattice. The perfect cell's atoms moved by up to 0.03 Å, which gained 0.19 eV, and the defect's structures were given the same moves beforehand. The valence-band top and the gap of 4.66 eV are DD-RSH-CAM's by our DFT code for the crystal's own cell, whose atoms were relaxed likewise, but on a k-mesh and with its symmetry kept. That widened the gap by 0.09 eV. DD-RSH-CAM's share of exact exchange falls from 100% at short range to 17% at long range, which is the inverse of the crystal's electronic permittivity, and is half way between at 0.3 Å. Where a band edge is made of d levels whose shell isn't full, DD-RSH-CAM's gap can be far too wide: by 1 to 3 eV in the monoxides from MnO to NiO (Liu et al., 2020, J. Phys.: Condens. Matter 32, 015502). In our tests it is 0.7 eV too wide in TiO₂, whose shell is empty, and in LiCoO₂, whose cobalt has no moment, it is 6.5 eV where HSE06 gives 4.2.", "At each structure's end our DFT code searched for a lower electronic state, with the net spin free. The atoms were held in that search, so it can miss a state that is lower only once they have moved. For the states that count it found none more than 0.03 eV lower.", "With r²SCAN, VASP also relaxed the states that are stable or nearly so in a larger supercell, of 144 atoms whose images lie 12.2 Å apart, and corrected them likewise. That changed their energies by +0.04 eV at +1. DD-RSH-CAM wasn't run in that cell, and its energies at those charges are given the same changes. Any other charge takes the change of the nearest one that was repeated.", "As the Fermi level rises through the gap, the defect's charge goes from +1 to 0. (+1/0) is shallow: no deeper state of its electron was found, and a hydrogen-like model with a calculated band mass of 0.63 free-electron masses binds it by under 0.01 eV. No negative state was found to be stable in the gap.", "Counting from the valence-band top, the study from r²SCAN's energies, in HSE06's gap of 3.6 eV, has (+1/0) shallow, under 0.01 eV from the conduction-band bottom by a hydrogen-like model.", "At a charge of +1, it has 3 Ti at 2.07 to 2.17 Å and 2 O at 2.43 Å, where O had 3 Ti at 1.94 to 1.96 Å and 2 O at 2.43 Å.", "In DD-RSH-CAM some of the charge is in a band at a charge of 0, so that state is left out.", "The defect's own relaxation in DD-RSH-CAM gained 0.02 eV at +1.", "These further numbers aren't settled. A state at a charge of 0 isn't counted, since some of the charge is in a band. If it is counted, then by DD-RSH-CAM's own states, at +1 and 0, (+1/0) lies 0.05 eV inside the conduction band. The energy of so spread an electron depends on the cell. At its one k-point, the perfect crystal's lowest empty level lies 0.45 eV above the conduction-band bottom, and the electron gains up to 0.32 eV by exchange with itself.", "A shallow level's depth isn't the hybrid's own, since the model takes the mass and permittivity that the study in r²SCAN used."]}, "run_times": ["HSE06 single point, with a search for lower states, in our DFT code (72 atoms): 17 s on one H200.", "HSE06 relaxation, with a search for lower states, in our DFT code, 3 runs (72 atoms): 12 to 35 s each on one H200.", "HSE06 band edges of the host in our DFT code (6 atoms): 8 s on 16 vCPUs (AMD EPYC).", "HSE06 relaxation of the host's own cell in our DFT code (6 atoms): 70 s on 8 vCPUs (Intel Xeon).", "HSE06 band edges of the host in our DFT code (6 atoms): 18 s on 8 vCPUs (AMD EPYC).", "DD-RSH-CAM single point, with a search for lower states, in our DFT code (72 atoms): 22 s on one H200.", "DD-RSH-CAM relaxation, with a search for lower states, in our DFT code, 3 runs (72 atoms): 15 to 45 s each on one H200.", "DD-RSH-CAM band edges of the host in our DFT code (6 atoms): 13 s on 16 vCPUs (AMD EPYC).", "DD-RSH-CAM relaxation of the host's own cell in our DFT code (6 atoms): 35 s on 8 vCPUs (AMD EPYC).", "DD-RSH-CAM band edges of the host in our DFT code (6 atoms): 32 s on 8 vCPUs (AMD EPYC).", "HSE06 single point of a reference in our DFT code, 2 runs (2 atoms): 5 to 10 s each on 8 vCPUs (AMD EPYC).", "r²SCAN single point, with a search for lower states, in our DFT code, 2 runs (72 atoms): 37 s each on 8 vCPUs (AMD EPYC).", "r²SCAN single point of a reference in our DFT code, 2 runs (2 atoms): 5 to 12 s each on 8 vCPUs (AMD EPYC)."]}